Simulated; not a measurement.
{"material": "amorphous SiO₂/largely crystalline HfO₂ with an oxide layer of 50% Ti and 50% U", "family": "dipole layers between amorphous silica and largely crystalline hafnia", "design": {"dopant": "U", "codopant": "Ti", "share": 50}, "added_cations_1e14_per_cm2": {"Ti": 3.63, "U": 3.63}, "method": "Learned potentials made this structure. NEP89 quenched the two films, and PET-MAD relaxed them, and then, with every mass set to 25 u, melted the middle of the stack at 5000 K, held it at 3200 K for 4.5 ps, cooled it to 1400 K in 9 ps and then to 100 K, and relaxed it. r²SCAN at 500 eV (PAW, Γ point, dipole correction) then relaxed it for up to 12 steps, towards 0.12 eV/Å. Atoms tagged 0 stayed where the potentials put them, and those tagged 2 moved as one body. The undoped stacks' and crystalline oxides' values were calculated beforehand in the DFT code, with the same PAW files. A threshold shift is the vacuum step of a blank, which is the same stack with a layer of HfO₂, less this stack's.", "check_against_measurements": "This method missed its check: for six elements, differences between mean shifts were 0.32 V off, where 0.25 was allowed and predicting no change gives 0.44. That supports a large change's direction, and not its size. The other quantities are unchecked. Measured with Ti alone, in other stacks: about +0.25 V for 1 nm of its oxide (Maeng et al., Applied Physics Letters 96, 082905, 2010). No measured shift was compared for U.", "limits": "There is no silicon channel, gate metal or fixed charge, and the layer was put at the interface by hand. The potentials have no explicit long-range electrostatics. PET-MAD's energies favour large dipoles more than r²SCAN's do, so it probably exaggerates differences between layers. The slab's free faces can set its gap. The melt's height is fixed by an assumed volume for each oxide, which the added thickness mostly repeats.", "note": "This is one small glass. Its step scatters from glass to glass by 0.6 to 1.2 V, depending on the layer, so only the mean of many is a prediction. A state's shares are as the DFT code divides it among the atoms, and another division would give other shares.", "zero_of_the_shifts": "The blank only adds HfO₂ to HfO₂, which should shift nothing, yet its vacuum step lies 0.26 ± 0.05 V from that of the stack with no layer, for an unknown cause. So the zero of these shifts is unsure by about that much, and those from the blank were mostly more negative than the measured ones. This layer's mean shift is negative from the blank and positive from the stack with no layer, so the calculation doesn't show which way it moves a threshold.", "threshold_shift_of_all_cells_V": {"mean": -0.193, "standard_error": 0.068, "cells": 116, "mean_from_the_stack_with_no_layer": 0.072}, "r2SCAN": {"vacuum_step_hafnia_less_silica_eV": -2.103, "slab_gap_eV": 1.561, "highest_filled_state_shares": {"Si": 0.0, "O": 0.95, "Hf": 0.05, "Ti": 0.0, "U": 0.0}, "lowest_empty_state_shares": {"Si": 0.0, "O": 0.1, "Hf": 0.0, "Ti": 0.0, "U": 0.89}, "threshold_shift_V": -0.202, "largest_force_left_eV_per_angstrom": 0.114, "dopants": {"Ti": {"effective_coordination_number": 4.37, "oxygen_bond_angstrom": 1.874, "share_of_its_oxygens_on_Si": 0.27, "share_of_its_oxygens_on_Hf": 0.53}, "U": {"effective_coordination_number": 5.01, "oxygen_bond_angstrom": 2.046, "share_of_its_oxygens_on_Si": 0.05, "share_of_its_oxygens_on_Hf": 0.63}}, "Si_O_Si_bridges": 43, "oxygens_on_one_Si": 10, "O_O_bonds": 0}, "structure_from_the_learned_potentials": {"cell_angstrom": [10.5, 10.5, 30.0], "elements": "Si O Si Si Si O O Si O O Si O O O O O Si O Si O O O O Si O Si Si O O O O Si O O O Si Si Si O O O Si Si Si Si O Si O O O O O O Si O O Si O O O O O O O O O Si O O Si O O Hf Hf O O O O Hf O Hf O O O O O O O Hf O O O O Hf Hf O O O Hf Hf O O Hf Hf O O O Hf O O O O O O O Hf Hf O Hf O O O O O O O O Hf O Hf O Hf Hf O O Hf O Hf O Hf O Hf Hf O O Ti O Ti O O O O O O O O O O U O O U O O U Ti O Ti U O O O", "tags": "0001010000011000011101010110001101000011101101101010110000110100111010112122212111221112112122221221222122112211222122111122111212112112212211111111111111111111111111111111", "positions_angstrom": [[4.517, 4.554, 6.314], [3.075, 4.313, 7.007], [4.161, 9.939, 6.331], [7.025, 8.911, 12.334], [8.043, 7.101, 6.397], [4.491, 0.683, 10.264], [4.951, 3.144, 5.658], [3.866, 0.668, 8.812], [1.1, 3.578, 8.674], [8.564, 9.489, 8.763], [5.426, 1.963, 6.674], [9.892, 9.775, 11.133], [8.175, 9.707, 13.155], [9.339, 2.092, 8.402], [1.422, 2.11, 6.567], [8.844, 5.83, 5.8], [1.598, 0.598, 7.147], [3.072, 8.603, 13.448], [5.566, 1.07, 11.424], [7.776, 8.309, 10.966], [9.036, 8.365, 6.459], [4.288, 4.575, 11.34], [6.899, 2.22, 7.24], [1.252, 4.811, 12.371], [2.257, 0.732, 8.626], [4.072, 5.972, 10.529], [9.128, 8.747, 10.133], [7.51, 6.721, 7.894], [4.508, 1.939, 8.028], [8.569, 0.456, 6.505], [2.574, 6.224, 9.774], [1.079, 6.832, 10.362], [5.689, 4.797, 7.421], [5.405, 0.132, 18.837], [2.621, 10.382, 6.112], [6.006, 6.187, 8.193], [9.541, 4.578, 6.516], [8.461, 1.982, 7.021], [4.135, 7.197, 11.583], [5.452, 6.079, 9.686], [10.26, 7.576, 9.679], [9.264, 9.726, 7.295], [3.738, 3.466, 12.418], [0.131, 3.874, 19.684], [1.624, 3.633, 7.121], [9.291, 1.482, 12.368], [9.529, 10.399, 12.604], [5.227, 0.574, 5.86], [6.462, 7.711, 13.255], [0.638, 4.596, 6.256], [4.654, 2.118, 12.299], [5.017, 7.252, 7.472], [1.587, 7.977, 11.397], [2.762, 7.467, 12.389], [9.304, 4.631, 8.149], [4.519, 5.859, 5.323], [5.155, 7.275, 5.846], [0.322, 10.137, 7.34], [7.191, 10.076, 17.097], [5.876, 4.744, 15.038], [6.736, 7.377, 5.462], [4.124, 1.877, 16.587], [4.384, 8.617, 5.425], [4.37, 9.854, 7.971], [0.198, 4.421, 13.491], [9.336, 3.343, 10.538], [8.342, 2.571, 11.626], [8.979, 3.137, 5.999], [5.305, 2.897, 19.138], [10.008, 3.449, 9.034], [2.139, 3.481, 12.006], [6.986, 1.814, 11.011], [3.71, 3.019, 23.157], [1.587, 6.271, 17.438], [8.953, 1.608, 22.672], [3.712, 1.646, 24.631], [1.963, 4.137, 22.855], [3.849, 8.065, 21.004], [0.211, 3.022, 23.152], [1.76, 7.928, 15.756], [5.366, 1.414, 20.54], [7.589, 5.16, 17.621], [5.459, 1.608, 22.671], [3.708, 6.906, 24.602], [2.899, 7.469, 18.276], [1.405, 4.578, 18.883], [8.126, 5.702, 14.845], [1.965, 9.393, 22.843], [5.353, 6.761, 20.572], [5.524, 8.008, 18.975], [7.211, 4.467, 24.675], [4.121, 5.339, 20.171], [3.707, 4.464, 24.677], [0.214, 8.277, 23.123], [5.459, 5.615, 24.241], [8.959, 4.134, 22.86], [3.608, 9.875, 17.256], [3.716, 9.703, 24.661], [8.963, 0.352, 24.249], [0.082, 9.208, 19.106], [5.458, 4.134, 22.865], [0.213, 4.467, 24.67], [7.213, 8.273, 23.127], [3.51, 3.861, 19.12], [0.21, 6.906, 24.595], [5.456, 6.862, 22.649], [3.607, 2.692, 21.015], [8.798, 6.826, 20.522], [5.468, 9.391, 22.846], [1.963, 6.866, 22.645], [1.899, 10.026, 19.201], [9.564, 2.759, 19.083], [7.208, 1.649, 24.632], [0.215, 9.704, 24.661], [0.212, 1.648, 24.622], [8.955, 1.271, 20.502], [3.715, 8.274, 23.125], [7.208, 6.907, 24.604], [8.734, 6.867, 16.809], [7.337, 2.786, 20.871], [0.565, 2.988, 20.99], [2.044, 5.196, 15.751], [8.955, 6.863, 22.646], [7.217, 9.704, 24.666], [9.607, 5.089, 19.971], [2.29, 2.079, 18.812], [7.186, 8.069, 21.01], [1.962, 5.615, 24.234], [10.189, 5.43, 16.736], [7.208, 3.02, 23.158], [0.174, 0.338, 20.817], [7.078, 9.37, 19.162], [8.96, 5.614, 24.236], [8.938, 3.192, 15.43], [7.129, 0.275, 20.703], [5.466, 0.352, 24.25], [1.966, 1.61, 22.67], [0.223, 4.065, 15.4], [8.963, 9.392, 22.844], [1.966, 0.352, 24.247], [0.122, 10.114, 13.758], [2.033, 1.161, 20.645], [3.754, 9.063, 19.241], [4.397, 6.72, 15.188], [2.28, 10.447, 15.237], [6.481, 6.606, 14.767], [2.237, 6.019, 12.941], [3.962, 4.876, 15.477], [5.922, 10.095, 12.02], [10.368, 8.07, 20.782], [8.331, 7.722, 18.728], [6.866, 7.481, 16.226], [3.94, 4.595, 17.314], [7.042, 5.507, 20.295], [8.935, 10.327, 19.049], [3.784, 0.156, 20.747], [1.217, 2.488, 16.171], [6.516, 2.086, 15.178], [3.62, 8.71, 15.416], [0.502, 5.489, 11.081], [7.769, 3.582, 12.769], [2.203, 0.987, 16.965], [0.41, 10.25, 17.012], [7.348, 2.284, 17.874], [7.368, 3.873, 19.0], [0.38, 9.285, 15.376], [9.498, 8.246, 15.556], [7.532, 3.837, 14.567], [5.937, 0.936, 16.626], [0.14, 7.567, 17.937], [5.147, 9.831, 15.144], [3.695, 3.806, 14.005]]}, "structure_after_r2SCAN": {"cell_angstrom": [10.5, 10.5, 30.0], "elements": "Si O Si Si Si O O Si O O Si O O O O O Si O Si O O O O Si O Si Si O O O O Si O O O Si Si Si O O O Si Si Si Si O Si O O O O O O Si O O Si O O O O O O O O O Si O O Si O O Hf Hf O O O O Hf O Hf O O O O O O O Hf O O O O Hf Hf O O O Hf Hf O O Hf Hf O O O Hf O O O O O O O Hf Hf O Hf O O O O O O O O Hf O Hf O Hf Hf O O Hf O Hf O Hf O Hf Hf O O Ti O Ti O O O O O O O O O O U O O U O O U Ti O Ti U O O O", "tags": "0001010000011000011101010110001101000011101101101010110000110100111010112122212111221112112122221221222122112211222122111122111212112112212211111111111111111111111111111111", "positions_angstrom": [[4.517, 4.554, 6.314], [3.075, 4.313, 7.007], [4.161, 9.939, 6.331], [7.178, 9.125, 12.346], [8.043, 7.101, 6.397], [4.536, 0.754, 10.265], [4.951, 3.144, 5.658], [3.866, 0.668, 8.812], [1.1, 3.578, 8.674], [8.564, 9.489, 8.763], [5.426, 1.963, 6.674], [9.987, 9.975, 11.08], [8.375, 9.856, 13.164], [9.339, 2.092, 8.402], [1.422, 2.11, 6.567], [8.844, 5.83, 5.8], [1.598, 0.598, 7.147], [3.326, 8.926, 13.373], [5.603, 1.236, 11.406], [7.904, 8.449, 11.021], [9.036, 8.365, 6.459], [4.347, 4.746, 11.386], [6.899, 2.22, 7.24], [1.403, 5.112, 12.48], [2.257, 0.732, 8.626], [4.162, 6.125, 10.544], [9.223, 8.875, 10.14], [7.51, 6.721, 7.894], [4.508, 1.939, 8.028], [8.569, 0.456, 6.505], [2.675, 6.4, 9.791], [1.212, 7.033, 10.394], [5.689, 4.797, 7.421], [5.734, 0.637, 18.831], [2.621, 10.382, 6.112], [6.006, 6.187, 8.193], [9.541, 4.578, 6.516], [8.461, 1.982, 7.021], [4.296, 7.394, 11.545], [5.532, 6.122, 9.702], [10.383, 7.738, 9.711], [9.264, 9.726, 7.295], [3.846, 3.657, 12.489], [0.426, 4.382, 19.656], [1.624, 3.633, 7.121], [9.326, 1.666, 12.373], [9.671, 10.605, 12.555], [5.227, 0.574, 5.86], [6.57, 7.967, 13.292], [0.638, 4.596, 6.256], [4.667, 2.259, 12.298], [5.017, 7.252, 7.472], [1.749, 8.207, 11.392], [2.953, 7.736, 12.367], [9.304, 4.631, 8.149], [4.519, 5.859, 5.323], [5.155, 7.275, 5.846], [0.322, 10.137, 7.34], [7.458, 10.5, 17.084], [6.142, 5.088, 15.135], [6.736, 7.377, 5.462], [4.402, 2.352, 16.591], [4.384, 8.617, 5.425], [4.37, 9.854, 7.971], [0.33, 4.826, 13.616], [9.373, 3.462, 10.537], [8.376, 2.756, 11.642], [8.979, 3.137, 5.999], [5.627, 3.432, 19.143], [10.008, 3.449, 9.034], [2.223, 3.718, 12.215], [6.999, 2.05, 11.037], [4.041, 3.559, 23.125], [1.91, 6.735, 17.408], [9.284, 2.148, 22.64], [4.043, 2.187, 24.6], [2.294, 4.677, 22.823], [4.178, 8.574, 20.968], [0.542, 3.562, 23.12], [2.103, 8.341, 15.715], [5.683, 1.918, 20.529], [7.887, 5.579, 17.579], [5.79, 2.148, 22.639], [4.039, 7.447, 24.57], [3.187, 7.972, 18.267], [1.709, 5.075, 18.878], [8.39, 6.061, 14.821], [2.296, 9.934, 22.811], [5.687, 7.258, 20.556], [5.848, 8.505, 18.952], [7.542, 5.007, 24.644], [4.432, 5.854, 20.188], [4.038, 5.005, 24.645], [0.544, 8.817, 23.091], [5.79, 6.155, 24.209], [9.29, 4.674, 22.828], [4.02, 10.35, 17.173], [4.047, 10.243, 24.629], [9.294, 0.892, 24.217], [0.416, 9.701, 19.051], [5.789, 4.675, 22.833], [0.544, 5.007, 24.638], [7.544, 8.814, 23.096], [3.81, 4.381, 19.136], [0.541, 7.447, 24.563], [5.787, 7.402, 22.617], [3.917, 3.202, 20.982], [9.125, 7.335, 20.506], [5.799, 9.932, 22.814], [2.294, 7.407, 22.613], [2.239, 10.572, 19.074], [9.863, 3.265, 19.032], [7.539, 2.189, 24.601], [0.546, 10.244, 24.629], [0.543, 2.188, 24.59], [9.296, 1.759, 20.486], [4.045, 8.814, 23.093], [7.539, 7.447, 24.572], [9.043, 7.332, 16.812], [7.668, 3.298, 20.833], [0.862, 3.492, 20.953], [2.29, 5.568, 15.744], [9.286, 7.403, 22.614], [7.548, 10.244, 24.635], [9.91, 5.595, 19.953], [2.607, 2.583, 18.768], [7.521, 8.6, 20.974], [2.293, 6.155, 24.202], [10.476, 5.876, 16.792], [7.539, 3.561, 23.126], [0.523, 0.829, 20.765], [7.408, 9.861, 19.17], [9.291, 6.155, 24.204], [9.171, 3.579, 15.525], [7.459, 0.794, 20.689], [5.796, 0.893, 24.218], [2.297, 2.15, 22.638], [0.457, 4.45, 15.499], [9.294, 9.932, 22.812], [2.297, 0.893, 24.215], [0.35, 10.433, 13.668], [2.364, 1.676, 20.615], [4.076, 9.531, 19.214], [4.637, 7.083, 15.199], [2.581, 10.871, 15.193], [6.739, 6.934, 14.821], [2.426, 6.316, 12.996], [4.202, 5.245, 15.471], [6.081, 10.305, 12.031], [10.695, 8.585, 20.732], [8.658, 8.211, 18.696], [7.161, 7.875, 16.239], [4.177, 5.118, 17.334], [7.368, 6.036, 20.218], [9.266, 10.816, 19.031], [4.099, 0.661, 20.717], [1.479, 2.849, 16.186], [6.783, 2.449, 15.204], [3.937, 9.12, 15.32], [0.647, 5.722, 11.175], [7.908, 3.811, 12.8], [2.52, 1.394, 16.967], [0.706, 10.692, 16.945], [7.602, 2.723, 17.846], [7.673, 4.338, 18.976], [0.68, 9.706, 15.31], [9.833, 8.625, 15.511], [7.799, 4.198, 14.586], [6.189, 1.346, 16.646], [0.477, 8.046, 17.911], [5.451, 10.208, 15.034], [3.977, 4.082, 14.055]]}, "run_times": ["melt and quench of 2 cells with the learned potential PET-MAD, 64 runs (172 atoms): 2,239 to 7,518 s each on 4 vCPUs (AMD EPYC, Intel Xeon).", "r²SCAN relaxation, 127 runs (172 atoms): 419 to 7,161 s each on 16 vCPUs (AMD EPYC, Intel Xeon).", "HSE06 single point, 3 runs (172 atoms): 728 to 854 s each on 16 vCPUs (AMD EPYC)."]}